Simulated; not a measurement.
{"formula": "YPt8P2", "space_group": "C2/m", "property": "electric field gradients and quadrupole couplings", "method": {"name": "r²SCAN", "program": "dft", "known_error": "In our tests on 74 crystals, 83 quadrupole couplings of various elements lay typically 10% from the measured ones, and within 25% four times in five, though small ones can be far off."}, "notes": ["The gradients are for atoms at rest. Vzz is the tensor's principal value of largest size. A site's number counts its element's sites in the structure's order.", "Spin–orbit coupling is left out, which can move the gradients at and beside Pt. In our tests it moved some heavy elements' by next to nothing, and Bi's in Bi₂Se₃ by over half."], "caution": "Some of these results are doubtful; see the notes after them.", "structure": {"cell": {"a": 11.89, "b": 4.018, "c": 9.367, "beta": 127.16}, "sites": [["Y", "2a", 0, 0, 0], ["Pt", "4i", 0.0233, 0, 0.3687], ["Pt", "4i", 0.2802, 0, 0.916], ["Pt", "4i", 0.3222, 0, 0.6534], ["Pt", "4i", 0.3338, 0, 0.3473], ["P", "4i", 0.4422, 0, 0.2097]], "relaxed_in": "r²SCAN", "starting_structure": "a calculated one, made by putting other elements into a structure from the Materials Project or the Crystallography Open Database and relaxing it with the learned potential PET-OMat"}, "values": {"sites": {"Y": {"Vzz_1e21_V_per_m2": 5.73, "asymmetry": 0.65}, "Pt1": {"Vzz_1e21_V_per_m2": null}, "Pt2": {"Vzz_1e21_V_per_m2": null}, "Pt3": {"Vzz_1e21_V_per_m2": null}, "Pt4": {"Vzz_1e21_V_per_m2": null}, "P": {"Vzz_1e21_V_per_m2": -3.23, "asymmetry": 0.6, "Vzz_axis": "towards a neighbouring Pt"}}}, "ground_state": {"method": "r²SCAN", "program": "dft", "energy_above_hull_meV_per_atom": 0, "magnetic_order": "none"}, "notes_on_the_results": {"notes": ["In 10²¹ V/m², Vzz comes out as −4.76 (asymmetry 0.07) at Pt1, −10.4 (asymmetry 0.33) at Pt2, +8.49 (asymmetry 0.83) at Pt3 and −7.54 (asymmetry 0.80) at Pt4. That isn't given as a value, since it's what is left of large parts that cancel, on which our codes have disagreed.", "By Löwdin's projections, P's p orbital along the axis of Vzz holds 1.20 electrons, and the two across it 1.14 each on average. These counts move charge from anions to cations, so they compare only between sites with like neighbours, and to about 0.03 electron. In our tests an imbalance of under 0.2 electron followed the gradient poorly.", "At Y, a coarser mesh of k-points may change the gradient by up to a quarter, or by 0.04 × 10²¹ V/m² where it is small.", "Where the asymmetry is near 1, Vzz's sign and axis say little."]}, "run_times": {"this_property": ["r²SCAN single point with electric field gradients, 2 runs (11 atoms): 12 s (540 k-points) and 24 s (1,120 k-points) on 16 vCPUs (AMD EPYC).", "r²SCAN single point (11 atoms, 540 k-points): 21 s on 16 vCPUs (AMD EPYC).", "Together these used 15 vCPU-minutes."]}}